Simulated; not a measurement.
{"formula": "Sr2Au2Sb", "space_group": "Immm", "property": "Mössbauer parameters", "of": {"nucleus": "197Au"}, "method": {"name": "r²SCAN+rVV10", "program": "dft", "known_error": "Those of linear gold(I) were 11 to 38% too small, and those of square-planar gold(III) up to 1.9 mm/s off, most of all where the measured one is near zero."}, "notes": ["Spin–orbit coupling is left out, which can move the gradients at and beside Au and Sb. In our tests it moved some heavy elements' by next to nothing, and Bi's in Bi₂Se₃ by over half.", "The line was fitted to shifts from −1.47 to +2.45 mm/s, so one outside that range may be further off."], "values": {"sites": {"Au": {"isomer_shift_mm_per_s": null, "quadrupole_splitting_mm_per_s": 4.09, "Vzz_1e21_V_per_m2": 37.5, "asymmetry": 0.43, "Vzz_axis": "along c"}}}, "structure": {"cell": {"a": 4.625, "b": 6.656, "c": 8.784}, "sites": [["Sr", "4i", 0, 0, 0.2911], ["Au", "4g", 0, 0.2926, 0], ["Sb", "2b", 0, 0.5, 0.5]], "relaxed_in": "r²SCAN+rVV10", "starting_structure": "a calculated one from the Alexandria database"}, "ground_state": {"method": "r²SCAN+rVV10", "program": "dft", "energy_above_hull_meV_per_atom": 101, "magnetic_order": "none"}, "notes_on_the_results": {"notes": ["The parameters are for atoms at rest. Velocities are for the γ ray of 77.3 keV. The splitting has the sign of eQVzz, for the ground level's tabulated quadrupole moment Q of +547 mb (Stone, IAEA, INDC(NDS)-0833, 2021).", "At Au the isomer shift comes out as +5.71 mm/s.", "By Löwdin's projections in the DFT code, Au's d orbitals hold 9.69 electrons, and dxy + dx²−y² − (dxz + dyz)/2 − dz² is 0.00, with z along the axis of Vzz. These counts move charge from anions to cations, so they compare only between sites with like neighbours, and to about 0.03 electron. A positive imbalance makes Vzz more positive, but uneven p orbitals, which aren't counted, often outweigh it.", "The isomer shift is against a source in Pt, from the density at the nucleus by a straight line that is fitted to the measured shifts of 12 sites. It misses those by nearly a fifth of their range, so the shift isn't given as a value."]}, "run_times": {"this_property": ["r²SCAN+rVV10 single point with electric field gradients (5 atoms, 3,200 k-points): 4.0 min on 4 vCPUs (Intel Xeon).", "r²SCAN+rVV10 single point with electric field gradients on a coarser k-mesh as a check (5 atoms, 1,536 k-points): 19 s on 4 vCPUs (Intel Xeon).", "r²SCAN+rVV10 single point (5 atoms, 720 k-points): 23 s on 4 vCPUs (AMD EPYC).", "Together these used 19 vCPU-minutes."]}}